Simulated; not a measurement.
{"formula": "Rb6Be8O11", "space_group": "P-1", "property": "spin–orbit splittings at the band edges", "method": {"name": "r²SCAN with spin–orbit coupling", "program": "dft", "known_error": "In our tests on 11 semiconductors with no atom heavier than tellurium, r²SCAN's split-off energies were typically 5% under the measured ones (in Carrier and Wei, arXiv:cond-mat/0403409), while its gaps are usually too narrow, and its spin splittings have had only one test against measurement (Sakano et al., arXiv:1205.3005)."}, "notes": ["The bands, and so the gap, were made self-consistent with spin–orbit coupling, with no atom moved.", "The crystal has an inversion, which with time reversal keeps every level twofold, so no band's spins are split.", "Coordinates of k are in the reciprocal axes of the conventional cell.", "The remaining notes are on the crystal's structure and ground state.", "The gap in r²SCAN is typically 20 to 30% too narrow, by our tests."], "values": {"r²SCAN_gap_without_the_coupling_eV": 3.44, "r²SCAN_gap_with_the_coupling_eV": 3.44, "valence_top_at": "zone-boundary point k = (0.5, 0.5, −0.5)", "conduction_bottom_at": "Γ", "valence_spin_splitting_meV": 0, "valence_spin_splitting_coefficient_α_eV_Å": 0, "conduction_spin_splitting_meV": 0, "conduction_spin_splitting_coefficient_α_eV_Å": 0}, "structure": {"cell": {"a": 6.038, "b": 7.129, "c": 8.925, "alpha": 100.11, "beta": 100.12, "gamma": 95.54}, "sites": [["Rb", "2i", 0.0212, 0.7764, 0.4193], ["Rb", "2i", 0.2383, 0.3729, 0.0242], ["Rb", "2i", 0.2568, 0.8096, 0.8049], ["Be", "2i", 0.1664, 0.968, 0.1439], ["Be", "2i", 0.4244, 0.1126, 0.4323], ["Be", "2i", 0.4875, 0.774, 0.2563], ["Be", "2i", 0.4679, 0.4782, 0.6019], ["O", "1a", 0, 0, 0], ["O", "2i", 0.199, 0.1003, 0.3043], ["O", "2i", 0.2945, 0.7873, 0.1236], ["O", "2i", 0.407, 0.0552, 0.6082], ["O", "2i", 0.4392, 0.6576, 0.5263], ["O", "2i", 0.4102, 0.4224, 0.746]], "relaxed_in": "r²SCAN", "starting_structure": "a guess, made by putting other elements into another crystal's structure, and relaxing or resizing it with learned potentials"}, "ground_state": {"method": "r²SCAN", "program": "dft", "energy_above_hull_meV_per_atom": 23, "magnetic_order": "none"}, "notes_on_the_results": {"notes": ["Without the coupling, neither edge is a threefold level that lies clear of the other bands, so no split-off energy is given."]}, "run_times": {"this_property": ["r²SCAN+SOC single point with band energies (25 atoms, 30 k-points, with a search for the band edges over many further k-points): 13 s on 16 vCPUs (AMD EPYC)."]}}